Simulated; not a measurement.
{"formula": "YPd3", "space_group": "P6_3/mmc", "property": "optical response and colour of a metal", "method": {"name": "r²SCAN", "program": "dft", "known_error": "In our tests on 21 metals, its reflectance near 633 nm missed the measured one by 4 percentage points in the median, but by 19 to 28 in copper, TiN and AuAl₂, and in an earlier test by 38 in VN."}, "notes": ["The spectrum is that of independent particles, without local fields or spin–orbit coupling. The free electrons' damping isn't calculated, but taken as 0.1 eV. The transitions between bands are smeared by 0.1 eV, and their lifetimes, which would smooth peaks and dips, are left out.", "A reflectance is a flat surface's at normal incidence, and the colour is that of its mirror reflection in daylight. They and ε are means over polarisations. The film is free-standing and has that mean ε, and the sunlight is AM1.5G. The sphere is far smaller than the wavelength, and a value for a range is a mean over photon energy. The dip is the lowest clear local minimum from 390 to 750 nm, and its place is only rough.", "The lowest plasmon is taken as the first energy at which ε₁ rises through zero with an ε₂ under 2, or under 5 if that zero is sharp. The strongest peak of energy loss can lie far higher. Over 8 eV ε₁ often grazes zero, so the plasmon can be many eV wide, and another zero could have counted. Its energy hasn't been tested against measurement."], "values": {"unscreened_plasma_energy_of_free_electrons_eV": 3.87, "least_unscreened_plasma_energy_over_polarisations_eV": 3.58, "polarisation_of_plasmon_and_onset": "along c", "lowest_plasmon_eV": 9.86, "interband_onset_eV": null, "reflectance_percent": {"450 nm": 52, "550 nm": 48, "633 nm": 47, "650 nm": 46}, "permittivity_at_633_nm": {"ε1": 9.4, "ε2": 15}, "dip_in_reflectance": {"wavelength_nm": 710, "reflectance_percent": 45}, "interband_ε2": {"0.5 eV": 35, "0.75 eV": 25, "1 eV": 22, "1.25 eV": 20, "1.5 eV": 16, "2 eV": 16, "3 eV": 20, "5 eV": 7.7}, "colour_CIELAB": {"L*": 75, "a*": 1, "b*": -4, "C*": 4}, "sunlight_absorbed_by_an_opaque_piece_percent": 48, "daylight_through_a_10_nm_film_percent": 24, "width_of_hyperbolic_range_eV": 0.0, "absorption_of_a_small_sphere_in_water_um2_per_um3": {"400 to 700 nm": 11, "700 to 1350 nm": 6.1}, "mean_interband_ε2_from_800_to_2500_nm": 22}, "structure": {"cell": {"a": 5.845, "c": 4.684}, "sites": [["Y", "2c", "1/3", "2/3", 0.25], ["Pd", "6h", 0.8387, 0.6774, 0.25]], "relaxed_in": "r²SCAN", "starting_structure": "a calculated one from the Alexandria database"}, "ground_state": {"method": "r²SCAN", "program": "dft", "energy_above_hull_meV_per_atom": 27, "magnetic_order": "none"}, "notes_on_the_results": {"notes": ["The free electrons' plasma energy is 3.87 eV (3.6 across c and 4.4 along c). The plasmon is given for light polarised along c, where the crystal conducts best. That polarisation's ε₁ first rises through zero at 2.09 eV, but with an ε₂ of 14 that is too damped to count as a plasmon. The lowest zero that is sharp, or has little loss, is the plasmon at 9.86 eV.", "Up to 8 eV, the mean ε₂ of the transitions between bands has a local peak of 22 at 2.6 eV. For light polarised along c, the ε₂ of the transitions between bands is already over 1 at 0.3 eV, the lowest energy that is looked at, so no onset is given. A clear window, in which it stays under 1 just above the plasmon, is looked for only where the plasmon lies under 5 eV.", "At 633 nm, by axis, ε is 15 + 15i across c and −1.3 + 15i along c. Depending on the polarisation, it reflects 45% across c and 51% along c, a contrast of 6 points.", "The absorption of a small sphere of it in water has no strong, clear peak between 0.5 and 5 eV, but rises to 65 μm² per μm³ by 5 eV. The sphere's plasmon needs ε₁ near −3.5 and a small ε₂.", "From 0.84 eV to 2.09 eV, ε₁ is negative for one polarisation and positive for another, and that is the widest of several such stretches. But to count as hyperbolic it has to be larger in size than ε₂ in both, and no such range is 0.05 eV wide. Within that stretch it comes nearest at 1.04 eV, where ε is 8.9 + 20i across c and −16 + 32i along c.", "The remaining notes are on the crystal's structure and ground state.", "The crystal lies 27 meV per atom above another structure of this formula, a measured one (COD 1522384) in space group Pm-3m."]}, "run_times": {"this_property": ["r²SCAN single point with independent-particle optics (8 atoms, 576 k-points, 148 bands, k·p interpolation between the k-points): 2.5 min on 4 vCPUs (Intel Xeon)."]}}